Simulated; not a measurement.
{"property": "core-level binding energies and their shifts (XPS)", "molecule": "SiH2(NEt2)2", "molecule_name": "bis(diethylamino)silane", "structure_from": "One conformer of a single free molecule, which r²SCAN+rVV10 in our DFT code relaxed from the learned potential OrbMol's. Some such vapours are largely dimers, and some of these compounds may never have been made.", "series": ["Core levels of the disubstituted silanes, SiH2X2, as free molecules, changing the group X"], "definition": "A binding energy is the energy that takes one electron out of that atom's core shell, with the other electrons relaxed and the nuclei held, as in the main line of an X-ray photoelectron spectrum (XPS). It counts from the vacuum level. A shift is this line less the other, so that a positive one is a higher binding energy. Its initial-state part is the change in the depth of the shell's Kohn–Sham level without a hole, and its final-state part is the rest, which is negative where the hole is better screened. Satellites, multiplets and vibrations are left out.", "method": "Plane-wave PAW DFT in VASP 6.6.1, in r²SCAN, HSE06, RPBE and PBEsol, all on that one structure, with a cutoff of 450 eV, real-space projectors, Gaussian smearing of 0.05 eV and a cube 19 Å wide, with the Coulomb kernel cut off. The PAW files are Si_GW, H, C and N_GW. Each energy is the difference of two self-consistent total energies, with and without the hole (ΔSCF). The hole is spherical and has no spin, and the rest of the core is frozen. The runs have no spin. The electron leaves the molecule. With a hole the bands' fillings are held, with few or no empty bands, so VASP's warnings of too few bands and of their order are expected. The energy is minimised until a step gains under 3 meV, or for at most 40 steps (twice, if those still gain over 30), in PBEsol from the ground state's orbitals, and then in each other functional from the last one's. That aims at the state which grows out of the ground state, though where the hole pulls an empty level down, electrons can drift into it. Charges are Bader's, from critic2, and count the hole's own. They're only a rough guide to a shift, since a hole makes its atom's basin swell, and the border between two atoms of one element moves easily.", "scale": "The calculation gives only differences, so each functional is made to match one measured line of each element, which no shift depends on: Si 2p3/2 at 107.1 eV in SiH4 gas (our estimate from the 107.3 eV that Ozaki et al., 2016 give for Si 2p, which we take for the doublet's centre); C 1s at 290.84 eV in CH4 gas (as given by Wang and Chong, 2025); N 1s at 405.52 eV in NH3 gas (as given by Jana and Herbert, 2023).", "known_errors": "Our lab check was on free molecules. r²SCAN missed 90 measured shifts between two gases or two atoms of one by 0.14 eV on average, or 7% of their mean size (HSE06 by 0.16 eV, RPBE by 0.21 eV and PBEsol by 0.17 eV), and by 0.8 at most, and had the right sign in 86 of the 86 of 0.2 eV or more. That met our own marks. On the molecules by which we chose the PAW files, r²SCAN's shifts differed on average from those of all-electron PySCF, whose whole core relaxes, by 0.18 eV for Si (7%; 6 molecules; 0.11 eV in the final-state part alone), 0.05 eV for C (1%; 10 molecules; 0.03 eV in the final-state part alone) and 0.04 eV for N (1%; 8 molecules; 0.02 eV in the final-state part alone). A line also depends on its structure: bonds 0.02 Å shorter moved one molecule's Hf 4f by 0.22 eV.", "lines": [{"line": "Si 2p3/2", "atom": "Si1", "which_is": "Si bonded to 2 H and 2 N", "atoms_like_it_with_itself": 1, "bond_lengths_ang": {"H": [1.49, 1.49], "N": [1.71, 1.71]}, "binding_energy_eV": {"r²SCAN": 106.12, "HSE06": 106.16, "RPBE": 106.02, "PBEsol": 106.06}, "shifts": [{"from": "free SiH4's Si bonded to 4 H", "eV": {"r²SCAN": -0.98, "HSE06": -0.94, "RPBE": -1.08, "PBEsol": -1.04}, "initial-state_part_in_r²SCAN_eV": -0.34, "final-state_part_in_r²SCAN_eV": -0.64}], "in_r²SCAN": {"bader_charge_without_and_with_the_hole_e": [2.87, 2.47]}}, {"line": "C 1s", "atom": "C2", "which_is": "C bonded to 3 H and C", "atoms_like_it_with_itself": 4, "bond_lengths_ang": {"H": [1.09, 1.09, 1.09], "C": [1.52]}, "binding_energy_eV": {"r²SCAN": 290.2, "HSE06": 290.21, "RPBE": 290.15, "PBEsol": 290.22}, "shifts": [{"from": "free CH4's C bonded to 4 H", "eV": {"r²SCAN": -0.64, "HSE06": -0.63, "RPBE": -0.69, "PBEsol": -0.62}, "initial-state_part_in_r²SCAN_eV": 0.16, "final-state_part_in_r²SCAN_eV": -0.8}], "in_r²SCAN": {"bader_charge_without_and_with_the_hole_e": [0.11, -1.06], "range_of_the_like_atoms'_initial-state_shifts_from_this_one_eV": [-0.03, 0.03]}}, {"line": "C 1s", "atom": "C3", "which_is": "C bonded to 2 H, N and C", "atoms_like_it_with_itself": 4, "bond_lengths_ang": {"H": [1.09, 1.1], "N": [1.45], "C": [1.53]}, "binding_energy_eV": {"r²SCAN": 291.14, "HSE06": 291.18, "RPBE": 291.06, "PBEsol": 291.16}, "shifts": [{"from": "free CH4's C bonded to 4 H", "eV": {"r²SCAN": 0.3, "HSE06": 0.34, "RPBE": 0.22, "PBEsol": 0.32}, "initial-state_part_in_r²SCAN_eV": 1.24, "final-state_part_in_r²SCAN_eV": -0.94}], "in_r²SCAN": {"bader_charge_without_and_with_the_hole_e": [0.52, -0.71]}}, {"line": "N 1s", "atom": "N4", "which_is": "N bonded to 2 C and Si", "atoms_like_it_with_itself": 2, "bond_lengths_ang": {"C": [1.45, 1.46], "Si": [1.71]}, "binding_energy_eV": {"r²SCAN": 403.52, "HSE06": 403.56, "RPBE": 403.47, "PBEsol": 403.69}, "shifts": [{"from": "free NH3's N bonded to 3 H", "eV": {"r²SCAN": -2.0, "HSE06": -1.96, "RPBE": -2.05, "PBEsol": -1.83}, "initial-state_part_in_r²SCAN_eV": -0.1, "final-state_part_in_r²SCAN_eV": -1.9}], "in_r²SCAN": {"bader_charge_without_and_with_the_hole_e": [-1.57, -1.35]}}], "agreement_of_the_functionals": {"shifts_whose_sign_they_agree_on": 4, "shifts_whose_sign_they_disagree_on": 0, "their_mean_span": "0.14 eV, or 14% of the shifts' mean size"}, "structure": {"about": "In Å. The atoms with lines are numbered.", "atoms": ["Si1 0.00 0.00 0.00", "C2 -3.03 -2.03 0.27", "C3 -2.44 1.10 0.84", "N4 -1.71 0.07 0.12", "H 0.50 0.16 -1.39", "H 0.45 1.13 0.86", "C -2.52 -0.89 -0.61", "C -2.93 2.24 -0.04", "H -2.20 -2.61 0.67", "H -3.62 -1.65 1.11", "H -3.68 -2.71 -0.31", "H -1.92 -1.31 -1.43", "H -3.36 -0.38 -1.09", "H -3.29 0.64 1.36", "H -1.78 1.50 1.62", "H -3.57 1.87 -0.85", "H -2.08 2.76 -0.50", "H -3.50 2.96 0.54", "C 0.72 -3.60 -0.88", "C 1.46 -2.37 -0.37", "N 0.64 -1.52 0.48", "C 0.44 -1.98 1.84", "C 1.63 -1.74 2.76", "H -0.14 -3.30 -1.49", "H 0.34 -4.22 -0.06", "H 1.38 -4.22 -1.49", "H 2.36 -2.68 0.17", "H 1.81 -1.78 -1.22", "H -0.44 -1.47 2.25", "H 0.18 -3.05 1.84", "H 2.52 -2.25 2.39", "H 1.86 -0.67 2.81", "H 1.43 -2.10 3.77"]}, "run_times": ["the ground state of a molecule in VASP, in PBEsol and then RPBE and then r²SCAN and then HSE06 (33 atoms): 304 s on 16 vCPUs (Intel Xeon).", "a core hole of a molecule in VASP, in PBEsol and then RPBE and then r²SCAN and then HSE06, 4 runs (33 atoms): 305 to 421 s each on 16 vCPUs (AMD EPYC)."]}